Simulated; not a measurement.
{"formula": "K4InI5", "space_group": "R-3m", "property": "Bader charges", "method": {"name": "r²SCAN+rVV10, with Bader's analysis of the density", "program": "our DFT code", "known_error": "In our tests on over 100 crystals, our DFT code's and VASP's mean charges of an element differed by 0.01 e in the median, and by about 0.3 e at most, in perchlorates, where our DFT code's match a calculation with all the electrons."}, "notes": ["Sites are numbered by element in the order of the structure's list, and are given only where an element's atoms differ by 0.05 e or more.", "A Bader charge is not an oxidation state: in a salt it's usually smaller, and in an alloy it also counts how the atoms share the space.", "Our own script averages the atoms' charges, and gives any maximum of the density on a bond between two like atoms of a non-metal or metalloid to those atoms.", "The values leave out spin–orbit coupling.", "The remaining notes are on the crystal's structure and ground state.", "The gap of a halide in r²SCAN+rVV10 is typically 25 to 35% too narrow, by our tests."], "values": {"mean_charges_e": {"K": 0.83, "In": 0.64, "I": -0.79}, "charges_of_unlike_sites_e": {"I1": -0.83, "I2": -0.83, "I3": -0.73}, "mean_basin_volumes_Å3": {"K": 22.9, "In": 33.2, "I": 60.5}}, "structure": {"cell": {"a": 4.94, "c": 60.641}, "sites": [["K", "6c", 0, 0, 0.2001], ["K", "6c", 0, 0, 0.3997], ["In", "3a", 0, 0, 0], ["I", "3b", 0, 0, 0.5], ["I", "6c", 0, 0, 0.0998], ["I", "6c", 0, 0, 0.3003]], "relaxed_in": "r²SCAN+rVV10", "starting_structure": "a calculated one from the Alexandria database"}, "ground_state": {"method": "r²SCAN+rVV10", "program": "our DFT code", "energy_above_hull_meV_per_atom": 17, "magnetic_order": "none"}, "run_times": {"this_property": ["Our DFT code, r²SCAN+rVV10 single point with Bader charges (10 atoms, 121 k-points): 55 s on 4 vCPUs (Intel Xeon)."]}}